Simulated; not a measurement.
{"formula": "TaCrGaC", "space_group": "P-3m1", "property": "orbital make-up of the electronic states", "method": {"name": "r²SCAN, with Löwdin's projections of the states", "program": "our DFT code", "known_error": "In our tests on 61 crystals, our DFT code and VASP agreed within 0.05 eV on a centre and 1 point on a share nine times in ten, but another choice of orbitals often changes a share by 10 to 60% of itself, and typically moves a centre by 0.1 eV, or by 0.3 for an early metal's d and 0.7 for a metal's p."}, "notes": ["Our DFT code projects the states on free atoms' orbitals, made orthogonal by Löwdin's method, and our own script averages over energy, so counts and shares are approximate.", "A shell's centre is the mean energy of the middle 80% of its filled states, over all its element's atoms, and its marks are the means around their 10% and 90% points. Its count includes its share of the bonds, so a formally empty shell has one too.", "Energies are from the Fermi level, and states are counted down to −17 eV. A shell may have gaps between its marks, so its centre is a mean and needn't be a level. Weight in a distant band can pull a mark far out, and the centre too.", "Densities of states are of both spins, and are converged to about 5%, except beside narrow peaks and in dips. Those at the Fermi level are averaged over about 0.1 eV, so beside a steep edge they take in its tail.", "The rest of the states lies in shells that aren't named, such as most elements' outer s, or in no orbital, as between the atoms. Most metals' empty p shells aren't projected on, so their neighbours' counts and shares take in part of that weight.", "These states are calculated without spin–orbit coupling, which would split Ta 5d.", "The remaining notes are on the crystal's structure and ground state.", "r²SCAN puts the magnetic metals Cr, Fe and Co too low in energy beside many of their compounds, so one that has been made can seem unstable, most of all where that element is among its competing phases.", "r²SCAN can give a metal moments that are too large, or that the real one lacks, and can choose the wrong order."], "values": {"filled_shells": {"Ta 5d": {"electrons_per_atom": 3.9, "centre_eV": -3.66, "lower_mark_eV": null, "upper_mark_eV": -0.8}, "Cr 3d": {"electrons_per_atom": 4.9, "centre_eV": -2.44, "lower_mark_eV": -5.9, "upper_mark_eV": -0.5}, "Ga 4s": {"electrons_per_atom": 1.2, "centre_eV": -6.42, "lower_mark_eV": -9.2, "upper_mark_eV": -2.9}, "Ga 4p": {"electrons_per_atom": 2.2, "centre_eV": -3.25, "lower_mark_eV": -7.8, "upper_mark_eV": -1.0}, "C 2p": {"electrons_per_atom": 3.3, "centre_eV": -4.79, "lower_mark_eV": -6.7, "upper_mark_eV": -2.4}}, "states_at_the_fermi_level_per_eV_per_atom": 0.32, "mean_states_per_eV_per_atom_in_ranges_from_the_fermi_level": {"−1.5 to 0 eV": 0.49, "−0.3 to 0 eV": 0.37, "0 to 0.3 eV": 0.26, "0 to 1.5 eV": 0.44}, "shares_at_the_fermi_level_percent": {"Ta 5d": 49, "Cr 3d": 27, "Ga 4p": 13, "C 2p": 6, "Ga 4s": 2, "the rest": 4}, "states_at_the_fermi_level_per_eV_per_atom_of_its_element": {"Ta 5d": 0.62, "Cr 3d": 0.35, "Ga 4s": 0.021, "Ga 4p": 0.16, "C 2p": 0.073}}, "structure": {"cell": {"a": 3.061, "c": 13.09}, "sites": [["Ta", "2d", "1/3", "2/3", 0.0956], ["Cr", "2d", "1/3", "2/3", 0.424], ["Ga", "2d", "1/3", "2/3", 0.7354], ["C", "1a", 0, 0, 0], ["C", "1b", 0, 0, 0.5]], "relaxed_in": "r²SCAN", "starting_structure": "a calculated one from the Open Quantum Materials Database"}, "ground_state": {"method": "r²SCAN", "program": "our DFT code", "energy_above_hull_meV_per_atom": 81, "magnetic_order": "antiferromagnetic"}, "notes_on_the_results": {"notes": ["Part of Ta 5d lies far down, among the s bands, which pull its lower mark down to −8.7 eV, so that isn't given as a value.", "Within 1.5 eV of the Fermi level the density of states, per eV and atom and averaged over about 0.1 eV, is highest (0.70) at the lower end of that range. Within 1.5 eV of the Fermi level it is lowest (0.24) at +0.15 eV."]}, "run_times": {"this_property": ["Our DFT code, r²SCAN single point with density of states (8 atoms, 507 k-points, 3,125-point k-mesh for the density of states, spin-polarised): 62 s on 16 vCPUs (Intel Xeon)."]}}